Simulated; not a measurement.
{"material": "amorphous Tm₀.₇Al₀.₃O₀.₉₁N₀.₃₉ on GaN", "family": "amorphous insulators on GaN and silicon carbide", "design": {"channel": "GaN", "host": "Tm", "guest": "Al", "share": 0.3, "nitrogen": 0.3}, "what": "one periodic stack of amorphous Tm₀.₇Al₀.₃O₀.₉₁N₀.₃₉ and GaN(0001), with two interfaces", "formula": "Al15Ga120Tm35H18N142O51", "method": "Quenched from the melt with the learned potential PET-MAD, and partly relaxed in r²SCAN (our DFT code) with the channel's inner planes held. The barriers use this stack's line-up, HSE06 edges for the channel, and dielectric-dependent PBE0 edges for the vibrating glass. The channel is two mirrored halves, whose backs are capped with hydrogen and face each other across a gap.", "check_against_measurements": {"summary": "Barriers for holes were compared with 18 photoemission values from three groups, mostly of simple oxides on GaN. A change of insulator within one group's values was 0.63 eV off, against 1.03 eV for predicting no change, but among the metal oxides alone it was hardly better than predicting no change. Barriers for electrons failed the same check (1.6 eV off, no better than no change), and oxynitrides, the interface's own dipole and the other properties are unchecked.", "properties": {"barrier for holes": {"bar": "missed, with an error in a change of 0.63 eV, where 0.5 was allowed and predicting no change gives 1.03", "least_change_taken_as_resolved": "0.65 eV"}}, "failed": {"barrier for electrons": "an error in a change of 1.63 eV, against a bar of 0.50 and 1.60 for predicting no change"}}, "known_limit": "Against 12 measured cases on GaN and SiC, ten of this method's conduction edges were within about 0.8 eV, as often high as low. MgO's was about 3 eV too low, and that of an oxide of Al and Ti 1.5 eV too high. So a change in the barrier for electrons between insulators was no better than predicting none. Where our DFT code holds a lanthanide's 4f shell in the core, it uses pslibrary's PAW files with an added f projector. That projector was set by agreement with VASP, so a repeat in VASP isn't wholly independent.", "caveats": ["The learned potential treated Tm as Lu. DFT has Tm with its 4f shell in the core, so the edges leave out any 4f levels.", "By our own rule, a cell is partly crystallised if its cations' strongest Bragg peak is over half a perfect crystal's. Glassy ones have 0.15 to 0.4 of it, and some lie between.", "The hybrid's gaps of these glasses can miss those of real films by about 2 eV either way. Silica's is 9.9 eV against a measured 8.9 (Afanas'ev and Stesmans, 2000), and MgO's barriers on GaN are 2.3 eV for holes and 0.1 for electrons, against a measured 1.2 and 2.8 (Supardan and colleagues, 2019)."], "quench_ps": 13.8, "partly_crystallised": false, "strongest_bragg_peak_of_the_cations": 0.398, "barriers_ev": {"electrons": 0.762, "holes": 0.286}, "r2scan_gap_at_one_k_point_ev": 1.126, "largest_force_left_ev_angstrom": 0.034, "structure_from_learned_potential": {"lattice_angstrom": [[9.567, 5.524, 0.0], [-9.567, 5.524, 0.0], [0.0, 0.0, 45.428]], "sites_fractional": [["Ga", 0.0004, 0.5016, 0.6133], ["Ga", 0.1629, 0.8341, 0.6156], ["Ga", 0.0028, 0.0049, 0.6152], ["Ga", 0.1665, 0.3279, 0.615], ["Ga", 0.3272, 0.6625, 0.6216], ["Ga", 0.3356, 0.1665, 0.6197], ["Ga", 0.4952, 0.4946, 0.6173], ["Ga", 0.6638, 0.8324, 0.6168], ["Ga", 0.4979, 0.9974, 0.6181], ["Ga", 0.6686, 0.3303, 0.6175], ["Ga", 0.8306, 0.6632, 0.6176], ["Ga", 0.8314, 0.1679, 0.6157], ["N", 0.1683, 0.6689, 0.603], ["N", 0.3337, 0.9999, 0.6037], ["N", 0.1709, 0.1644, 0.6017], ["N", 0.3328, 0.5004, 0.6033], ["N", 0.4948, 0.8285, 0.6049], ["N", 0.5034, 0.3331, 0.6039], ["N", 0.6634, 0.6641, 0.6045], ["N", 0.8297, 0.9995, 0.6031], ["N", 0.6634, 0.1632, 0.6032], ["N", 0.8315, 0.4993, 0.6027], ["N", 0.9938, 0.8319, 0.603], ["N", 0.9986, 0.332, 0.6021], ["Ga", 0.1685, 0.6677, 0.5602], ["Ga", 0.3339, 0.001, 0.5607], ["Ga", 0.1681, 0.1665, 0.5596], ["Ga", 0.3338, 0.5011, 0.5606], ["Ga", 0.4984, 0.8322, 0.5612], ["Ga", 0.5, 0.333, 0.5608], ["Ga", 0.6661, 0.666, 0.5607], ["Ga", 0.8326, 0.9998, 0.56], ["Ga", 0.6658, 0.1661, 0.5602], ["Ga", 0.8324, 0.4999, 0.5599], ["Ga", 0.999, 0.8329, 0.5601], ["Ga", 0.0, 0.3328, 0.5594], ["N", 0.0, 0.5, 0.5464], ["N", 0.1667, 0.8333, 0.5464], ["N", 0.0, 0.0, 0.5464], ["N", 0.1667, 0.3333, 0.5464], ["N", 0.3333, 0.6667, 0.5464], ["N", 0.3333, 0.1667, 0.5464], ["N", 0.5, 0.5, 0.5464], ["N", 0.6667, 0.8333, 0.5464], ["N", 0.5, 0.0, 0.5464], ["N", 0.6667, 0.3333, 0.5464], ["N", 0.8333, 0.6667, 0.5464], ["N", 0.8333, 0.1667, 0.5464], ["Ga", 0.0, 0.5, 0.5033], ["Ga", 0.1667, 0.8333, 0.5033], ["Ga", 0.0, 0.0, 0.5033], ["Ga", 0.1667, 0.3333, 0.5033], ["Ga", 0.3333, 0.6667, 0.5033], ["Ga", 0.3333, 0.1667, 0.5033], ["Ga", 0.5, 0.5, 0.5033], ["Ga", 0.6667, 0.8333, 0.5033], ["Ga", 0.5, 0.0, 0.5033], ["Ga", 0.6667, 0.3333, 0.5033], ["Ga", 0.8333, 0.6667, 0.5033], ["Ga", 0.8333, 0.1667, 0.5033], ["N", 0.1667, 0.6667, 0.4892], ["N", 0.3333, 1.0, 0.4892], ["N", 0.1667, 0.1667, 0.4892], ["N", 0.3333, 0.5, 0.4892], ["N", 0.5, 0.8333, 0.4892], ["N", 0.5, 0.3333, 0.4892], ["N", 0.6667, 0.6667, 0.4892], ["N", 0.8333, 1.0, 0.4892], ["N", 0.6667, 0.1667, 0.4892], ["N", 0.8333, 0.5, 0.4892], ["N", 0.0, 0.8333, 0.4892], ["N", 1.0, 0.3333, 0.4892], ["Ga", 0.1667, 0.6667, 0.4461], ["Ga", 0.3333, 1.0, 0.4461], ["Ga", 0.1667, 0.1667, 0.4461], ["Ga", 0.3333, 0.5, 0.4461], ["Ga", 0.5, 0.8333, 0.4461], ["Ga", 0.5, 0.3333, 0.4461], ["Ga", 0.6667, 0.6667, 0.4461], ["Ga", 0.8333, 1.0, 0.4461], ["Ga", 0.6667, 0.1667, 0.4461], ["Ga", 0.8333, 0.5, 0.4461], ["Ga", 0.0, 0.8333, 0.4461], ["Ga", 1.0, 0.3333, 0.4461], ["N", 0.0, 0.5, 0.432], ["N", 0.1667, 0.8333, 0.432], ["N", 0.0, 0.0, 0.432], ["N", 0.1667, 0.3333, 0.432], ["N", 0.3333, 0.6667, 0.432], ["N", 0.3333, 0.1667, 0.432], ["N", 0.5, 0.5, 0.432], ["N", 0.6667, 0.8333, 0.432], ["N", 0.5, 0.0, 0.432], ["N", 0.6667, 0.3333, 0.432], ["N", 0.8333, 0.6667, 0.432], ["N", 0.8333, 0.1667, 0.432], ["Ga", 0.0, 0.5, 0.3889], ["Ga", 0.1667, 0.8333, 0.3889], ["Ga", 0.0, 0.0, 0.3889], ["Ga", 0.1667, 0.3333, 0.3889], ["Ga", 0.3333, 0.6667, 0.3889], ["Ga", 0.3333, 0.1667, 0.3889], ["Ga", 0.5, 0.5, 0.3889], ["Ga", 0.6667, 0.8333, 0.3889], ["Ga", 0.5, 0.0, 0.3889], ["Ga", 0.6667, 0.3333, 0.3889], ["Ga", 0.8333, 0.6667, 0.3889], ["Ga", 0.8333, 0.1667, 0.3889], ["N", 0.1667, 0.6667, 0.3749], ["N", 0.3333, 1.0, 0.3749], ["N", 0.1667, 0.1667, 0.3749], ["N", 0.3333, 0.5, 0.3749], ["N", 0.5, 0.8333, 0.3749], ["N", 0.5, 0.3333, 0.3749], ["N", 0.6667, 0.6667, 0.3749], ["N", 0.8333, 1.0, 0.3749], ["N", 0.6667, 0.1667, 0.3749], ["N", 0.8333, 0.5, 0.3749], ["N", 0.0, 0.8333, 0.3749], ["N", 1.0, 0.3333, 0.3749], ["H", 0.3333, 1.0, 0.3524], ["H", 0.1667, 0.1667, 0.3524], ["H", 0.3333, 0.5, 0.3524], ["H", 0.5, 0.8333, 0.3524], ["H", 0.6667, 0.6667, 0.3524], ["H", 0.6667, 0.1667, 0.3524], ["H", 0.8333, 0.5, 0.3524], ["H", 0.0, 0.8333, 0.3524], ["H", 1.0, 0.3333, 0.3524], ["Ga", 0.0067, 0.5083, 0.0024], ["Ga", 0.1675, 0.8415, 0.0023], ["Ga", 0.0001, 0.006, 0.9978], ["Ga", 0.168, 0.335, 0.004], ["Ga", 0.3353, 0.672, 0.9981], ["Ga", 0.3306, 0.1698, 0.001], ["Ga", 0.4947, 0.5003, 0.9983], ["Ga", 0.6688, 0.8294, 0.996], ["Ga", 0.5025, 0.0039, 0.9958], ["Ga", 0.6668, 0.3388, 0.0004], ["Ga", 0.8319, 0.6668, 0.9958], ["Ga", 0.8304, 0.1672, 0.0082], ["N", 0.1721, 0.6746, 0.0149], ["N", 0.3391, 0.004, 0.0147], ["N", 0.1627, 0.1662, 0.0156], ["N", 0.3341, 0.5057, 0.0148], ["N", 0.5052, 0.8385, 0.0118], ["N", 0.501, 0.3385, 0.014], ["N", 0.665, 0.6638, 0.0129], ["N", 0.8316, 0.9999, 0.0135], ["N", 0.6649, 0.1707, 0.0141], ["N", 0.8345, 0.5029, 0.0133], ["N", 0.995, 0.8355, 0.0135], ["N", 0.9979, 0.3357, 0.0153], ["Ga", 0.169, 0.6687, 0.0575], ["Ga", 0.3349, 0.0005, 0.057], ["Ga", 0.1659, 0.1652, 0.0578], ["Ga", 0.3354, 0.5024, 0.0573], ["Ga", 0.5012, 0.8345, 0.0554], ["Ga", 0.4998, 0.3347, 0.057], ["Ga", 0.6666, 0.666, 0.0559], ["Ga", 0.833, 0.9969, 0.0574], ["Ga", 0.6635, 0.1665, 0.0578], ["Ga", 0.833, 0.5014, 0.0567], ["Ga", 0.9984, 0.8329, 0.0564], ["Ga", 0.0009, 0.3349, 0.0588], ["N", 0.0, 0.5, 0.0713], ["N", 0.1667, 0.8333, 0.0713], ["N", 0.0, 0.0, 0.0713], ["N", 0.1667, 0.3333, 0.0713], ["N", 0.3333, 0.6667, 0.0713], ["N", 0.3333, 0.1667, 0.0713], ["N", 0.5, 0.5, 0.0713], ["N", 0.6667, 0.8333, 0.0713], ["N", 0.5, 0.0, 0.0713], ["N", 0.6667, 0.3333, 0.0713], ["N", 0.8333, 0.6667, 0.0713], ["N", 0.8333, 0.1667, 0.0713], ["Ga", 0.0, 0.5, 0.1143], ["Ga", 0.1667, 0.8333, 0.1143], ["Ga", 0.0, 0.0, 0.1143], ["Ga", 0.1667, 0.3333, 0.1143], ["Ga", 0.3333, 0.6667, 0.1143], ["Ga", 0.3333, 0.1667, 0.1143], ["Ga", 0.5, 0.5, 0.1143], ["Ga", 0.6667, 0.8333, 0.1143], ["Ga", 0.5, 0.0, 0.1143], ["Ga", 0.6667, 0.3333, 0.1143], ["Ga", 0.8333, 0.6667, 0.1143], ["Ga", 0.8333, 0.1667, 0.1143], ["N", 0.1667, 0.6667, 0.1284], ["N", 0.3333, 1.0, 0.1284], ["N", 0.1667, 0.1667, 0.1284], ["N", 0.3333, 0.5, 0.1284], ["N", 0.5, 0.8333, 0.1284], ["N", 0.5, 0.3333, 0.1284], ["N", 0.6667, 0.6667, 0.1284], ["N", 0.8333, 1.0, 0.1284], ["N", 0.6667, 0.1667, 0.1284], ["N", 0.8333, 0.5, 0.1284], ["N", 0.0, 0.8333, 0.1284], ["N", 1.0, 0.3333, 0.1284], ["Ga", 0.1667, 0.6667, 0.1715], ["Ga", 0.3333, 1.0, 0.1715], ["Ga", 0.1667, 0.1667, 0.1715], ["Ga", 0.3333, 0.5, 0.1715], ["Ga", 0.5, 0.8333, 0.1715], ["Ga", 0.5, 0.3333, 0.1715], ["Ga", 0.6667, 0.6667, 0.1715], ["Ga", 0.8333, 1.0, 0.1715], ["Ga", 0.6667, 0.1667, 0.1715], ["Ga", 0.8333, 0.5, 0.1715], ["Ga", 0.0, 0.8333, 0.1715], ["Ga", 1.0, 0.3333, 0.1715], ["N", 0.0, 0.5, 0.1856], ["N", 0.1667, 0.8333, 0.1856], ["N", 0.0, 0.0, 0.1856], ["N", 0.1667, 0.3333, 0.1856], ["N", 0.3333, 0.6667, 0.1856], ["N", 0.3333, 0.1667, 0.1856], ["N", 0.5, 0.5, 0.1856], ["N", 0.6667, 0.8333, 0.1856], ["N", 0.5, 0.0, 0.1856], ["N", 0.6667, 0.3333, 0.1856], ["N", 0.8333, 0.6667, 0.1856], ["N", 0.8333, 0.1667, 0.1856], ["Ga", 0.0, 0.5, 0.2287], ["Ga", 0.1667, 0.8333, 0.2287], ["Ga", 0.0, 0.0, 0.2287], ["Ga", 0.1667, 0.3333, 0.2287], ["Ga", 0.3333, 0.6667, 0.2287], ["Ga", 0.3333, 0.1667, 0.2287], ["Ga", 0.5, 0.5, 0.2287], ["Ga", 0.6667, 0.8333, 0.2287], ["Ga", 0.5, 0.0, 0.2287], ["Ga", 0.6667, 0.3333, 0.2287], ["Ga", 0.8333, 0.6667, 0.2287], ["Ga", 0.8333, 0.1667, 0.2287], ["N", 0.1667, 0.6667, 0.2428], ["N", 0.3333, 1.0, 0.2428], ["N", 0.1667, 0.1667, 0.2428], ["N", 0.3333, 0.5, 0.2428], ["N", 0.5, 0.8333, 0.2428], ["N", 0.5, 0.3333, 0.2428], ["N", 0.6667, 0.6667, 0.2428], ["N", 0.8333, 1.0, 0.2428], ["N", 0.6667, 0.1667, 0.2428], ["N", 0.8333, 0.5, 0.2428], ["N", 0.0, 0.8333, 0.2428], ["N", 1.0, 0.3333, 0.2428], ["H", 0.3333, 1.0, 0.2652], ["H", 0.1667, 0.1667, 0.2652], ["H", 0.3333, 0.5, 0.2652], ["H", 0.5, 0.8333, 0.2652], ["H", 0.6667, 0.6667, 0.2652], ["H", 0.6667, 0.1667, 0.2652], ["H", 0.8333, 0.5, 0.2652], ["H", 0.0, 0.8333, 0.2652], ["H", 1.0, 0.3333, 0.2652], ["O", 0.8382, 0.1861, 0.658], ["Tm", 0.8559, 0.8497, 0.6791], ["O", 0.8047, 0.7139, 0.8292], ["Tm", 0.0228, 0.6801, 0.6858], ["N", 0.8855, 0.3108, 0.9165], ["N", 0.5201, 0.7019, 0.8948], ["Tm", 0.4467, 0.5147, 0.7518], ["Tm", 0.352, 0.5084, 0.8731], ["N", 0.8544, 0.4883, 0.7083], ["Tm", 0.8584, 0.328, 0.7397], ["Tm", 0.6403, 0.4425, 0.6872], ["N", 0.322, 0.3021, 0.8601], ["Al", 0.83, 0.9622, 0.8916], ["Al", 0.6769, 0.719, 0.8042], ["N", 0.3319, 0.6667, 0.9557], ["Tm", 0.962, 0.5897, 0.8073], ["O", 0.3811, 0.837, 0.834], ["Al", 0.8646, 0.8415, 0.9427], ["Tm", 0.3317, 0.7329, 0.7359], ["Tm", 0.1819, 0.8994, 0.7533], ["N", 0.3486, 0.1799, 0.6609], ["O", 0.385, 0.299, 0.7684], ["O", 0.814, 0.4051, 0.7825], ["Al", 0.6509, 0.6955, 0.8668], ["O", 0.6235, 0.144, 0.866], ["Tm", 0.0851, 0.3783, 0.7975], ["O", 0.9891, 0.1225, 0.8906], ["N", 0.0139, 0.3482, 0.6992], ["O", 0.6642, 0.8295, 0.6594], ["Tm", 0.878, 0.6554, 0.8733], ["O", 0.8627, 0.4654, 0.8473], ["Tm", 0.5246, 0.8402, 0.9359], ["O", 0.0264, 0.535, 0.9623], ["Al", 0.5415, 0.1635, 0.7367], ["O", 0.1287, 0.0588, 0.7457], ["O", 0.989, 0.0269, 0.6552], ["O", 0.3675, 0.8786, 0.7701], ["O", 0.2618, 0.5247, 0.7387], ["O", 0.7589, 0.9169, 0.8555], ["O", 0.0074, 0.5, 0.6551], ["O", 0.5424, 0.1458, 0.7751], ["O", 0.8737, 0.036, 0.702], ["O", 0.0569, 0.7647, 0.8386], ["O", 0.1624, 0.3511, 0.9643], ["O", 0.3643, 0.0874, 0.7248], ["Tm", 0.4099, 0.0222, 0.8132], ["Tm", 0.9337, 0.0407, 0.7469], ["Al", 0.2997, 0.4924, 0.9457], ["N", 0.2865, 0.3266, 0.7132], ["Tm", 0.0053, 0.4255, 0.8785], ["N", 0.8277, 0.6607, 0.9534], ["Tm", 0.8521, 0.054, 0.8216], ["O", 0.6225, 0.6057, 0.7147], ["Al", 0.2952, 0.1992, 0.7365], ["O", 0.648, 0.5793, 0.7776], ["N", 0.1563, 0.3151, 0.6561], ["O", 0.1955, 0.9994, 0.9091], ["O", 0.9456, 0.7967, 0.7142], ["O", 0.522, 0.8266, 0.7134], ["O", 0.4865, 0.1865, 0.909], ["O", 0.3666, 0.8682, 0.8987], ["Al", 0.1393, 0.3545, 0.7274], ["Tm", 0.6757, 0.1586, 0.9136], ["O", 0.9335, 0.2722, 0.8312], ["O", 0.6557, 0.3311, 0.9574], ["Tm", 0.5519, 0.8866, 0.8643], ["O", 0.6549, 0.0433, 0.8113], ["N", 0.035, 0.6214, 0.898], ["O", 0.8267, 0.6569, 0.6592], ["O", 0.4793, 0.4752, 0.66], ["Al", 0.3538, 0.0212, 0.8956], ["Tm", 0.3582, 0.6598, 0.8094], ["Tm", 0.4962, 0.6622, 0.6826], ["O", 0.2924, 0.4331, 0.8003], ["Tm", 0.518, 0.3138, 0.8696], ["N", 0.0059, 0.0161, 0.9548], ["N", 0.5293, 0.0372, 0.9537], ["O", 0.207, 0.4268, 0.9098], ["Tm", 0.8089, 0.6292, 0.7409], ["N", 0.3052, 0.6325, 0.6635], ["O", 0.6927, 0.9872, 0.9043], ["Al", 0.3089, 0.3117, 0.673], ["N", 0.8406, 0.8092, 0.9], ["O", 0.4883, 0.7189, 0.7703], ["Tm", 0.6009, 0.9544, 0.7676], ["O", 0.4566, 0.4918, 0.9564], ["N", 0.6893, 0.818, 0.9547], ["Tm", 0.0212, 0.231, 0.9318], ["N", 0.6445, 0.529, 0.8822], ["Tm", 0.3237, 0.992, 0.6793], ["Tm", 0.1754, 0.7088, 0.9376], ["Tm", 0.6274, 0.6141, 0.9281], ["O", 0.1346, 0.5835, 0.7916], ["O", 0.523, 0.2698, 0.823], ["O", 0.0678, 0.0893, 0.8277], ["Tm", 0.7323, 0.2581, 0.8289], ["O", 0.1471, 0.8427, 0.6557], ["O", 0.2038, 0.797, 0.7143], ["Tm", 0.2071, 0.7518, 0.8646], ["N", 0.0077, 0.257, 0.7579], ["O", 0.5982, 0.3443, 0.7322], ["Tm", 0.0026, 0.8849, 0.8097], ["O", 0.2056, 0.5584, 0.8521], ["N", 0.8028, 0.9033, 0.7841], ["N", 0.3272, 0.1701, 0.9604], ["Tm", 0.2895, 0.2419, 0.8133], ["O", 0.7089, 0.3383, 0.6579], ["O", 0.1654, 0.8628, 0.9613], ["N", 0.5387, 0.6801, 0.8335], ["O", 0.983, 0.7415, 0.7739], ["O", 0.3146, 0.0316, 0.8582], ["N", 0.6787, 0.1238, 0.7279], ["Al", 0.1463, 0.4674, 0.6698], ["Tm", 0.155, 0.1032, 0.8728], ["Al", 0.1733, 0.0192, 0.9474], ["O", 0.5003, 0.9988, 0.6594], ["Al", 0.9867, 0.1761, 0.6742], ["O", 0.228, 0.0123, 0.7963], ["Tm", 0.6611, 0.0099, 0.6877], ["Al", 0.8661, 0.3639, 0.6765], ["Tm", 0.8563, 0.4841, 0.9376], ["Tm", 0.5973, 0.362, 0.7813], ["Al", 0.4856, 0.1823, 0.9495]]}, "structure_after_r2scan": {"lattice_angstrom": [[9.567, 5.524, 0.0], [-9.567, 5.524, 0.0], [0.0, 0.0, 45.428]], "sites_fractional": [["Ga", 0.002, 0.501, 0.6134], ["Ga", 0.1635, 0.8343, 0.6158], ["Ga", 0.0053, 0.0059, 0.6149], ["Ga", 0.1683, 0.3279, 0.6151], ["Ga", 0.3285, 0.6618, 0.622], ["Ga", 0.3382, 0.1664, 0.6204], ["Ga", 0.4962, 0.493, 0.6173], ["Ga", 0.6661, 0.8321, 0.6166], ["Ga", 0.5, 0.9971, 0.6182], ["Ga", 0.6707, 0.3302, 0.6174], ["Ga", 0.8322, 0.6624, 0.6175], ["Ga", 0.8329, 0.1676, 0.6159], ["N", 0.1696, 0.6691, 0.6032], ["N", 0.3353, 0.9995, 0.6039], ["N", 0.1739, 0.1651, 0.6017], ["N", 0.3345, 0.5002, 0.6033], ["N", 0.4966, 0.8281, 0.6049], ["N", 0.5051, 0.3323, 0.6038], ["N", 0.6644, 0.6631, 0.6043], ["N", 0.8315, 0.9997, 0.6029], ["N", 0.6651, 0.1628, 0.6031], ["N", 0.8336, 0.4989, 0.6026], ["N", 0.995, 0.8323, 0.6028], ["N", 0.0002, 0.3318, 0.602], ["Ga", 0.1688, 0.6678, 0.5604], ["Ga", 0.3341, 0.0011, 0.5609], ["Ga", 0.1686, 0.1667, 0.5597], ["Ga", 0.334, 0.5012, 0.5607], ["Ga", 0.4984, 0.832, 0.5613], ["Ga", 0.5001, 0.3328, 0.5609], ["Ga", 0.6661, 0.6657, 0.5608], ["Ga", 0.8328, 0.9999, 0.56], ["Ga", 0.6659, 0.166, 0.5603], ["Ga", 0.8326, 0.4999, 0.5599], ["Ga", 0.9992, 0.833, 0.5601], ["Ga", 0.0002, 0.3327, 0.5595], ["N", 0.0, 0.5, 0.5464], ["N", 0.1667, 0.8333, 0.5464], ["N", 0.0, 0.0, 0.5464], ["N", 0.1667, 0.3333, 0.5464], ["N", 0.3333, 0.6667, 0.5464], ["N", 0.3333, 0.1667, 0.5464], ["N", 0.5, 0.5, 0.5464], ["N", 0.6667, 0.8333, 0.5464], ["N", 0.5, 0.0, 0.5464], ["N", 0.6667, 0.3333, 0.5464], ["N", 0.8333, 0.6667, 0.5464], ["N", 0.8333, 0.1667, 0.5464], ["Ga", 0.0, 0.5, 0.5033], ["Ga", 0.1667, 0.8333, 0.5033], ["Ga", 0.0, 0.0, 0.5033], ["Ga", 0.1667, 0.3333, 0.5033], ["Ga", 0.3333, 0.6667, 0.5033], ["Ga", 0.3333, 0.1667, 0.5033], ["Ga", 0.5, 0.5, 0.5033], ["Ga", 0.6667, 0.8333, 0.5033], ["Ga", 0.5, 0.0, 0.5033], ["Ga", 0.6667, 0.3333, 0.5033], ["Ga", 0.8333, 0.6667, 0.5033], ["Ga", 0.8333, 0.1667, 0.5033], ["N", 0.1667, 0.6667, 0.4892], ["N", 0.3333, 1.0, 0.4892], ["N", 0.1667, 0.1667, 0.4892], ["N", 0.3333, 0.5, 0.4892], ["N", 0.5, 0.8333, 0.4892], ["N", 0.5, 0.3333, 0.4892], ["N", 0.6667, 0.6667, 0.4892], ["N", 0.8333, 1.0, 0.4892], ["N", 0.6667, 0.1667, 0.4892], ["N", 0.8333, 0.5, 0.4892], ["N", 0.0, 0.8333, 0.4892], ["N", 1.0, 0.3333, 0.4892], ["Ga", 0.1667, 0.6667, 0.4461], ["Ga", 0.3333, 1.0, 0.4461], ["Ga", 0.1667, 0.1667, 0.4461], ["Ga", 0.3333, 0.5, 0.4461], ["Ga", 0.5, 0.8333, 0.4461], ["Ga", 0.5, 0.3333, 0.4461], ["Ga", 0.6667, 0.6667, 0.4461], ["Ga", 0.8333, 1.0, 0.4461], ["Ga", 0.6667, 0.1667, 0.4461], ["Ga", 0.8333, 0.5, 0.4461], ["Ga", 0.0, 0.8333, 0.4461], ["Ga", 1.0, 0.3333, 0.4461], ["N", 0.0, 0.5, 0.432], ["N", 0.1667, 0.8333, 0.432], ["N", 0.0, 0.0, 0.432], ["N", 0.1667, 0.3333, 0.432], ["N", 0.3333, 0.6667, 0.432], ["N", 0.3333, 0.1667, 0.432], ["N", 0.5, 0.5, 0.432], ["N", 0.6667, 0.8333, 0.432], ["N", 0.5, 0.0, 0.432], ["N", 0.6667, 0.3333, 0.432], ["N", 0.8333, 0.6667, 0.432], ["N", 0.8333, 0.1667, 0.432], ["Ga", 0.0, 0.5, 0.3889], ["Ga", 0.1667, 0.8333, 0.3889], ["Ga", 0.0, 0.0, 0.3889], ["Ga", 0.1667, 0.3333, 0.3889], ["Ga", 0.3333, 0.6667, 0.3889], ["Ga", 0.3333, 0.1667, 0.3889], ["Ga", 0.5, 0.5, 0.3889], ["Ga", 0.6667, 0.8333, 0.3889], ["Ga", 0.5, 0.0, 0.3889], ["Ga", 0.6667, 0.3333, 0.3889], ["Ga", 0.8333, 0.6667, 0.3889], ["Ga", 0.8333, 0.1667, 0.3889], ["N", 0.1667, 0.6667, 0.3749], ["N", 0.3333, 1.0, 0.3749], ["N", 0.1667, 0.1667, 0.3749], ["N", 0.3333, 0.5, 0.3749], ["N", 0.5, 0.8333, 0.3749], ["N", 0.5, 0.3333, 0.3749], ["N", 0.6667, 0.6667, 0.3749], ["N", 0.8333, 1.0, 0.3749], ["N", 0.6667, 0.1667, 0.3749], ["N", 0.8333, 0.5, 0.3749], ["N", 0.0, 0.8333, 0.3749], ["N", 1.0, 0.3333, 0.3749], ["H", 0.3333, 1.0, 0.3524], ["H", 0.1667, 0.1667, 0.3524], ["H", 0.3333, 0.5, 0.3524], ["H", 0.5, 0.8333, 0.3524], ["H", 0.6667, 0.6667, 0.3524], ["H", 0.6667, 0.1667, 0.3524], ["H", 0.8333, 0.5, 0.3524], ["H", 0.0, 0.8333, 0.3524], ["H", 1.0, 0.3333, 0.3524], ["Ga", 0.007, 0.5081, 0.0025], ["Ga", 0.1677, 0.841, 0.0029], ["Ga", 0.0017, 0.0059, 0.9982], ["Ga", 0.168, 0.3344, 0.0046], ["Ga", 0.3356, 0.6711, 0.9985], ["Ga", 0.3315, 0.17, 0.0011], ["Ga", 0.4955, 0.5004, 0.9989], ["Ga", 0.6702, 0.8295, 0.9964], ["Ga", 0.5025, 0.0028, 0.9961], ["Ga", 0.667, 0.3381, 0.0004], ["Ga", 0.8323, 0.6658, 0.9967], ["Ga", 0.8307, 0.1671, 0.0083], ["N", 0.1724, 0.6743, 0.0152], ["N", 0.3396, 0.0041, 0.0149], ["N", 0.1641, 0.1665, 0.0159], ["N", 0.3345, 0.505, 0.0152], ["N", 0.5058, 0.838, 0.0121], ["N", 0.5018, 0.3384, 0.0142], ["N", 0.6652, 0.6634, 0.0134], ["N", 0.8331, 0.0005, 0.0138], ["N", 0.6651, 0.1703, 0.0143], ["N", 0.8347, 0.5015, 0.0138], ["N", 0.9957, 0.8354, 0.014], ["N", 0.9984, 0.336, 0.0155], ["Ga", 0.169, 0.6687, 0.0576], ["Ga", 0.335, 0.0005, 0.057], ["Ga", 0.1661, 0.1651, 0.0579], ["Ga", 0.3354, 0.5024, 0.0575], ["Ga", 0.5013, 0.8345, 0.0554], ["Ga", 0.4999, 0.3347, 0.0569], ["Ga", 0.6665, 0.666, 0.056], ["Ga", 0.8332, 0.997, 0.0573], ["Ga", 0.6634, 0.1665, 0.0577], ["Ga", 0.8328, 0.5011, 0.0568], ["Ga", 0.9983, 0.8329, 0.0566], ["Ga", 0.0008, 0.335, 0.0587], ["N", 0.0, 0.5, 0.0713], ["N", 0.1667, 0.8333, 0.0713], ["N", 0.0, 0.0, 0.0713], ["N", 0.1667, 0.3333, 0.0713], ["N", 0.3333, 0.6667, 0.0713], ["N", 0.3333, 0.1667, 0.0713], ["N", 0.5, 0.5, 0.0713], ["N", 0.6667, 0.8333, 0.0713], ["N", 0.5, 0.0, 0.0713], ["N", 0.6667, 0.3333, 0.0713], ["N", 0.8333, 0.6667, 0.0713], ["N", 0.8333, 0.1667, 0.0713], ["Ga", 0.0, 0.5, 0.1143], ["Ga", 0.1667, 0.8333, 0.1143], ["Ga", 0.0, 0.0, 0.1143], ["Ga", 0.1667, 0.3333, 0.1143], ["Ga", 0.3333, 0.6667, 0.1143], ["Ga", 0.3333, 0.1667, 0.1143], ["Ga", 0.5, 0.5, 0.1143], ["Ga", 0.6667, 0.8333, 0.1143], ["Ga", 0.5, 0.0, 0.1143], ["Ga", 0.6667, 0.3333, 0.1143], ["Ga", 0.8333, 0.6667, 0.1143], ["Ga", 0.8333, 0.1667, 0.1143], ["N", 0.1667, 0.6667, 0.1284], ["N", 0.3333, 1.0, 0.1284], ["N", 0.1667, 0.1667, 0.1284], ["N", 0.3333, 0.5, 0.1284], ["N", 0.5, 0.8333, 0.1284], ["N", 0.5, 0.3333, 0.1284], ["N", 0.6667, 0.6667, 0.1284], ["N", 0.8333, 1.0, 0.1284], ["N", 0.6667, 0.1667, 0.1284], ["N", 0.8333, 0.5, 0.1284], ["N", 0.0, 0.8333, 0.1284], ["N", 1.0, 0.3333, 0.1284], ["Ga", 0.1667, 0.6667, 0.1715], ["Ga", 0.3333, 1.0, 0.1715], ["Ga", 0.1667, 0.1667, 0.1715], ["Ga", 0.3333, 0.5, 0.1715], ["Ga", 0.5, 0.8333, 0.1715], ["Ga", 0.5, 0.3333, 0.1715], ["Ga", 0.6667, 0.6667, 0.1715], ["Ga", 0.8333, 1.0, 0.1715], ["Ga", 0.6667, 0.1667, 0.1715], ["Ga", 0.8333, 0.5, 0.1715], ["Ga", 0.0, 0.8333, 0.1715], ["Ga", 1.0, 0.3333, 0.1715], ["N", 0.0, 0.5, 0.1856], ["N", 0.1667, 0.8333, 0.1856], ["N", 0.0, 0.0, 0.1856], ["N", 0.1667, 0.3333, 0.1856], ["N", 0.3333, 0.6667, 0.1856], ["N", 0.3333, 0.1667, 0.1856], ["N", 0.5, 0.5, 0.1856], ["N", 0.6667, 0.8333, 0.1856], ["N", 0.5, 0.0, 0.1856], ["N", 0.6667, 0.3333, 0.1856], ["N", 0.8333, 0.6667, 0.1856], ["N", 0.8333, 0.1667, 0.1856], ["Ga", 0.0, 0.5, 0.2287], ["Ga", 0.1667, 0.8333, 0.2287], ["Ga", 0.0, 0.0, 0.2287], ["Ga", 0.1667, 0.3333, 0.2287], ["Ga", 0.3333, 0.6667, 0.2287], ["Ga", 0.3333, 0.1667, 0.2287], ["Ga", 0.5, 0.5, 0.2287], ["Ga", 0.6667, 0.8333, 0.2287], ["Ga", 0.5, 0.0, 0.2287], ["Ga", 0.6667, 0.3333, 0.2287], ["Ga", 0.8333, 0.6667, 0.2287], ["Ga", 0.8333, 0.1667, 0.2287], ["N", 0.1667, 0.6667, 0.2428], ["N", 0.3333, 1.0, 0.2428], ["N", 0.1667, 0.1667, 0.2428], ["N", 0.3333, 0.5, 0.2428], ["N", 0.5, 0.8333, 0.2428], ["N", 0.5, 0.3333, 0.2428], ["N", 0.6667, 0.6667, 0.2428], ["N", 0.8333, 1.0, 0.2428], ["N", 0.6667, 0.1667, 0.2428], ["N", 0.8333, 0.5, 0.2428], ["N", 0.0, 0.8333, 0.2428], ["N", 1.0, 0.3333, 0.2428], ["H", 0.3333, 1.0, 0.2652], ["H", 0.1667, 0.1667, 0.2652], ["H", 0.3333, 0.5, 0.2652], ["H", 0.5, 0.8333, 0.2652], ["H", 0.6667, 0.6667, 0.2652], ["H", 0.6667, 0.1667, 0.2652], ["H", 0.8333, 0.5, 0.2652], ["H", 0.0, 0.8333, 0.2652], ["H", 1.0, 0.3333, 0.2652], ["O", 0.84, 0.1849, 0.6579], ["Tm", 0.8648, 0.851, 0.678], ["O", 0.809, 0.7006, 0.8266], ["Tm", 0.0219, 0.6756, 0.6853], ["N", 0.8873, 0.3081, 0.9167], ["N", 0.5184, 0.6985, 0.8949], ["Tm", 0.4429, 0.5073, 0.7519], ["Tm", 0.3486, 0.4999, 0.8734], ["N", 0.852, 0.4814, 0.7077], ["Tm", 0.8552, 0.322, 0.74], ["Tm", 0.6296, 0.4239, 0.6881], ["N", 0.3202, 0.293, 0.8607], ["Al", 0.8296, 0.9536, 0.8924], ["Al", 0.6776, 0.7106, 0.8041], ["N", 0.3308, 0.6637, 0.9565], ["Tm", 0.9547, 0.5844, 0.8077], ["O", 0.3782, 0.8271, 0.8339], ["Al", 0.8666, 0.8388, 0.9437], ["Tm", 0.3367, 0.7306, 0.7346], ["Tm", 0.1815, 0.893, 0.7529], ["N", 0.3527, 0.1784, 0.6618], ["O", 0.3848, 0.292, 0.768], ["O", 0.8129, 0.4003, 0.7823], ["Al", 0.6415, 0.689, 0.8668], ["O", 0.6186, 0.1373, 0.8656], ["Tm", 0.0819, 0.3707, 0.7983], ["O", 0.9866, 0.1155, 0.8899], ["N", 0.0145, 0.3451, 0.699], ["O", 0.6702, 0.8289, 0.6589], ["Tm", 0.8769, 0.6553, 0.8728], ["O", 0.8534, 0.4544, 0.8472], ["Tm", 0.5244, 0.8358, 0.9356], ["O", 0.0267, 0.5361, 0.9627], ["Al", 0.5415, 0.1517, 0.7388], ["O", 0.1288, 0.0536, 0.7453], ["O", 0.9954, 0.031, 0.6547], ["O", 0.3676, 0.8735, 0.7697], ["O", 0.2577, 0.5198, 0.7387], ["O", 0.7568, 0.8975, 0.8565], ["O", 0.0101, 0.4984, 0.655], ["O", 0.5522, 0.141, 0.7773], ["O", 0.8766, 0.0342, 0.7015], ["O", 0.058, 0.7628, 0.8388], ["O", 0.1608, 0.349, 0.9651], ["O", 0.3664, 0.0817, 0.7258], ["Tm", 0.405, 0.0126, 0.8136], ["Tm", 0.9327, 0.0333, 0.7465], ["Al", 0.2992, 0.4892, 0.9467], ["N", 0.2865, 0.3222, 0.7133], ["Tm", 0.9962, 0.4161, 0.8766], ["N", 0.8281, 0.6586, 0.9549], ["Tm", 0.8521, 0.0442, 0.8235], ["O", 0.618, 0.593, 0.7145], ["Al", 0.2951, 0.1932, 0.7363], ["O", 0.6461, 0.5742, 0.7768], ["N", 0.159, 0.3149, 0.6562], ["O", 0.1972, 0.9925, 0.9098], ["O", 0.9451, 0.7916, 0.714], ["O", 0.5295, 0.8201, 0.7127], ["O", 0.4861, 0.1822, 0.9091], ["O", 0.3679, 0.8644, 0.8988], ["Al", 0.1375, 0.3492, 0.7275], ["Tm", 0.6759, 0.1544, 0.9134], ["O", 0.9266, 0.262, 0.8317], ["O", 0.6551, 0.3294, 0.9578], ["Tm", 0.5541, 0.8884, 0.8633], ["O", 0.6494, 0.0249, 0.8141], ["N", 0.0307, 0.6143, 0.8976], ["O", 0.8323, 0.6573, 0.6585], ["O", 0.4799, 0.4694, 0.6596], ["Al", 0.3551, 0.0168, 0.8955], ["Tm", 0.3559, 0.6526, 0.8088], ["Tm", 0.5037, 0.659, 0.682], ["O", 0.2911, 0.4256, 0.7998], ["Tm", 0.5206, 0.3105, 0.8695], ["N", 0.0088, 0.0146, 0.9556], ["N", 0.5289, 0.0344, 0.9542], ["O", 0.2125, 0.4205, 0.9111], ["Tm", 0.8075, 0.6224, 0.7405], ["N", 0.3083, 0.6309, 0.6638], ["O", 0.694, 0.9838, 0.9037], ["Al", 0.3087, 0.3086, 0.673], ["N", 0.8461, 0.8057, 0.9021], ["O", 0.4857, 0.7122, 0.7696], ["Tm", 0.6038, 0.9449, 0.7694], ["O", 0.457, 0.4914, 0.9576], ["N", 0.6919, 0.8191, 0.9555], ["Tm", 0.0265, 0.2292, 0.9313], ["N", 0.6438, 0.5272, 0.8822], ["Tm", 0.3261, 0.9864, 0.6798], ["Tm", 0.177, 0.7094, 0.9374], ["Tm", 0.628, 0.6107, 0.9284], ["O", 0.1293, 0.5753, 0.7933], ["O", 0.5155, 0.2612, 0.8228], ["O", 0.0689, 0.0849, 0.8273], ["Tm", 0.7252, 0.2463, 0.8275], ["O", 0.1469, 0.844, 0.6558], ["O", 0.2054, 0.7943, 0.7133], ["Tm", 0.2065, 0.7455, 0.8647], ["N", 0.0061, 0.2509, 0.7577], ["O", 0.6008, 0.3328, 0.7331], ["Tm", 0.0035, 0.8799, 0.8088], ["O", 0.2012, 0.548, 0.8525], ["N", 0.8009, 0.8985, 0.7846], ["N", 0.3284, 0.1679, 0.9606], ["Tm", 0.2893, 0.2353, 0.8132], ["O", 0.7112, 0.3363, 0.6576], ["O", 0.1669, 0.861, 0.9623], ["N", 0.5381, 0.6711, 0.8327], ["O", 0.9831, 0.7363, 0.773], ["O", 0.3113, 0.0207, 0.8582], ["N", 0.6776, 0.1122, 0.7291], ["Al", 0.1487, 0.4664, 0.67], ["Tm", 0.152, 0.0909, 0.8729], ["Al", 0.1746, 0.0158, 0.9478], ["O", 0.5032, 0.9964, 0.6593], ["Al", 0.9889, 0.1765, 0.6742], ["O", 0.2273, 0.0059, 0.7957], ["Tm", 0.665, 0.0063, 0.6876], ["Al", 0.868, 0.3629, 0.6764], ["Tm", 0.8575, 0.4838, 0.9375], ["Tm", 0.5961, 0.358, 0.7816], ["Al", 0.4863, 0.1792, 0.9494]]}, "definitions": "The barrier for holes is the channel's valence edge less the insulator's, and that for electrons is the insulator's conduction edge less the channel's. By our own rule, the glass's valence edge passes over one filled level for every 20 anions, which in oxides usually puts it 0.2 to 0.7 eV under the highest, and with nitrogen can put it further. Its conduction edge passes over up to as many empty levels that are spread over fewer than ten atoms.", "run_times": ["r²SCAN and HSE06 on the channel's crystal in our DFT code (4 atoms): 11 s on 16 vCPUs (Intel Xeon).", "melt, quench and vibrations of the glass with PET-MAD, 6 runs (106 atoms): 1,789 to 2,173 s each on 4 vCPUs (AMD EPYC).", "r²SCAN relaxation of the glass in our DFT code, 6 runs (106 atoms): 152 to 330 s each on 16 vCPUs (AMD EPYC, Intel Xeon).", "levels of the glass in our DFT code, once with HSE06 and twice with dielectric-dependent PBE0, 6 runs (106 atoms): 190 to 588 s each on 16 vCPUs (AMD EPYC, Intel Xeon).", "melt and quench of the insulator on the channel with PET-MAD, 10 runs (291 atoms): 1,271 to 1,626 s each on 16 vCPUs (AMD EPYC).", "r²SCAN relaxation of the stack in our DFT code, 10 runs (381 atoms): 532 to 1,026 s each on 16 vCPUs (AMD EPYC, Intel Xeon)."]}